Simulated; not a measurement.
{"material": "amorphous Al₃₂La₃₁Si₂₅Zr₁₂ oxide", "nominal_atomic_percent": {"Al": 11.92, "La": 11.55, "O": 62.76, "Si": 9.31, "Zr": 4.47}, "how_its_cells_were_made": "The learned potential PET-MAD-S 1.6 cooled 6 melts of about 102 atoms (starting temperature 3800 to 4300 K) at 84 to 94 K/ps, with its pressure corrected to DFT's, to 45% of their starting temperature, and then to 300 K in a few ps. VASP, in r²SCAN+rVV10 without spin, then relaxed each glass's atoms and volume at 0 K. Springs kept the hot anions from pairing. So fast a quench leaves more disorder than a real glass has, and the composition may really crystallise or unmix.", "cell": "Number 4 of 6. One cell's values scatter about the glass's.", "atoms_in_the_cell": {"Al": 13, "La": 11, "O": 64, "Si": 10, "Zr": 4}, "structure": {"method": "A learned potential's quench, last relaxed in r²SCAN+rVV10 by our DFT code.", "cubic_cell_side_angstrom": 11.121, "positions_angstrom": {"Al": [[8.16, 0.11, 2.96], [8.54, 9.36, 8.98], [1.37, 8.44, 6.04], [4.18, 8.98, 1.31], [7.49, 3.69, 3.9], [0.68, 5.06, 3.49], [5.51, 1.8, 3.87], [5.77, 9.83, 8.57], [9.1, 5.5, 2.13], [8.84, 7.17, 10.58], [7.82, 7.0, 7.77], [1.23, 0.69, 8.59], [6.92, 9.84, 0.32]], "La": [[6.11, 6.61, 2.23], [10.58, 10.38, 0.7], [7.49, 0.74, 6.28], [4.06, 6.61, 9.55], [2.06, 10.55, 3.4], [10.81, 3.16, 6.19], [1.18, 7.17, 0.87], [5.6, 8.67, 5.66], [4.86, 2.44, 9.37], [5.17, 4.9, 6.3], [10.31, 3.92, 10.04]], "O": [[5.66, 1.64, 0.43], [1.18, 0.98, 5.33], [4.11, 2.98, 7.31], [9.52, 7.54, 4.56], [3.63, 8.25, 2.9], [0.15, 8.69, 10.36], [2.25, 5.79, 2.94], [1.78, 6.37, 9.7], [1.74, 8.68, 7.86], [5.91, 8.71, 1.18], [9.02, 9.76, 3.22], [6.27, 3.1, 5.01], [6.81, 2.72, 2.6], [7.96, 9.46, 5.71], [9.07, 3.08, 4.3], [3.15, 1.67, 0.15], [6.32, 6.81, 6.81], [0.22, 4.87, 8.1], [0.03, 7.39, 6.65], [9.43, 1.32, 2.43], [5.71, 5.7, 0.02], [7.74, 6.19, 9.47], [9.27, 3.71, 1.69], [0.3, 3.3, 3.32], [1.14, 0.84, 1.71], [6.02, 10.48, 10.12], [2.87, 0.1, 8.08], [6.8, 0.5, 3.99], [8.4, 9.0, 10.76], [1.44, 2.31, 7.99], [4.25, 1.93, 2.61], [3.31, 4.15, 9.64], [7.01, 8.11, 3.81], [0.92, 0.64, 10.3], [7.08, 1.76, 8.6], [3.09, 9.53, 5.99], [9.34, 7.84, 8.63], [7.77, 5.3, 3.32], [5.73, 10.67, 7.06], [0.84, 3.09, 0.19], [7.62, 0.02, 1.28], [8.89, 6.03, 6.69], [3.97, 10.71, 1.53], [4.25, 1.16, 4.99], [4.54, 6.33, 4.32], [10.91, 5.35, 5.02], [8.8, 10.99, 8.56], [9.75, 0.72, 5.58], [7.06, 8.66, 8.34], [2.03, 3.63, 5.86], [0.87, 9.23, 2.01], [7.53, 3.8, 10.69], [3.37, 5.86, 7.36], [9.55, 2.45, 8.17], [10.77, 5.88, 2.33], [8.29, 6.6, 1.05], [4.27, 8.9, 8.37], [2.06, 7.42, 4.85], [0.42, 9.7, 5.19], [9.07, 1.56, 10.58], [10.36, 6.25, 10.47], [0.19, 10.94, 7.53], [3.36, 7.94, 0.23], [5.87, 4.6, 8.75]], "Si": [[4.3, 1.18, 1.23], [10.08, 6.56, 5.73], [9.95, 2.8, 2.92], [1.5, 1.66, 0.36], [8.43, 8.72, 4.34], [6.71, 5.04, 10.05], [11.12, 11.08, 5.94], [3.12, 6.91, 3.78], [3.04, 9.65, 7.62], [8.61, 1.43, 9.01]], "Zr": [[2.22, 4.38, 8.04], [7.61, 2.17, 0.86], [2.89, 1.83, 6.21], [0.29, 7.3, 8.82]]}}, "density": {"method": "The volume that VASP's r²SCAN+rVV10 gave after the learned potential's quench.", "known_error": "It was 4% from the measured density (root mean square) in 45 oxide glasses and dense films.", "g_per_cm3": 4.28}, "thermal_conductivity": {"method": "Calculated by the harmonic theory of Allen and Feldman, in r²SCAN+rVV10 without spin, by our plane-wave PAW DFT code. That relaxed the cell's atoms again at its volume, to 0.003 eV/Å, and found its force constants by perturbation theory, at 500 eV and Γ. They were interpolated to 4×4×4 wavevectors, with the long-ranged forces of the Born charges. A mode's diffusivity sums its couplings to the others by the heat flux, and we gave that sum's delta function a Gaussian's standard deviation of 1.2 meV, which is four spacings of the lower half of the modes. The modes have Bose–Einstein statistics, and the structure is frozen at every temperature. Anharmonicity, the long free paths of sound waves, any electrons' heat and a film's interfaces are left out.", "known_error": "It usually reads low, and it failed its check on films. For about 55 bulk oxide glasses at room temperature, it gave a median 0.8 of the measured value, and 0.65 to 1.1 for eight in ten. About a quarter of those were measured as diffusivities, which we multiplied by our own heat capacities. For 19 oxide and nitride films the median was 0.8 too, but that range was 0.5 to 1.6, and it predicted the changes between one laboratory's films no better than assuming none. In–Zn and In–Ga–Zn oxides read 0.45 to 0.75, and no oxide of Hf or Zr could be checked. Other temperatures are nearly unchecked, and the cold values can be much lower still, as Si₃N₄'s was at 100 K.", "at_300_k_w_per_m_k": 0.755, "along_x_y_and_z_at_300_k_w_per_m_k": [0.763, 0.755, 0.746], "by_temperature_w_per_m_k": {"100 K": 0.378, "150 K": 0.526, "200 K": 0.63, "250 K": 0.702, "300 K": 0.755, "400 K": 0.823, "500 K": 0.862, "600 K": 0.886}}, "dielectric_response": {"method": "Perturbation theory in r²SCAN+rVV10 by our DFT code, on a shifted 2×2×2 mesh, with the ions' part from the harmonic modes at Γ. One soft mode can dominate that part in a cell.", "known_error": "These weren't themselves checked against measurements. In 356 oxide cells both constants were a median 2% above those of a method in VASP, whose static constant erred by about 25% against measured oxides. That one was 1.6 to 1.8 times too high for five of nine films with much La or Zr, and only 0.4 to 0.6 of the four highest measured constants, those of Nb₂O₅, SrTa₂O₆, LaLuO₃ and a bismuth borate.", "electronic_dielectric_constant": 3.24, "static_dielectric_constant": 15.0, "mean_born_charges_e": {"Al": 2.77, "La": 3.99, "O": -2.04, "Si": 3.23, "Zr": 4.55}}, "run_times": ["r²SCAN+rVV10 relaxation, perturbation theory with a field and Allen–Feldman sums in our DFT code (102 atoms): 528 s on 16 vCPUs (AMD EPYC)."]}